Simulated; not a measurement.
{"formula": "Cs2K2IrO6", "space_group": "C2/m", "property": "relaxed structure and formation energy", "method": {"name": "r²SCAN", "program": "Our DFT code, and our DFT code for spin–orbit coupling, in r²SCAN's locally collinear form", "known_error": "On oxides and halides in our tests, it missed measured formation enthalpies by 0.07 eV per atom and volumes by 1% on average. Its competing phases and elements may have used any of our builds. Put on one zero, their energies agreed within 0.13 meV per atom in nine of ten, but about one magnetic run in fifty ended in another state."}, "notes": ["A learned potential took the relaxation's first steps, and DFT finished it. No distortion of lower symmetry was looked for, except any that an order of spins or orbitals brings, so the crystal may be unstable against one.", "The values with spin–orbit coupling rest on a further run, with no atom moved and the spins started along c. All the others leave it out. In our tests on six compounds, our DFT code and VASP differed by 0.01 eV per atom on average in the coupling's effect on the formation energy.", "The hull is built from a list of measured and predicted phases of these elements, in the same method. Most of those were relaxed by a learned potential and then loosely by DFT, which in a few left the potential's cell as it was.", "In our tests the cohesive energies of 22 transition metals missed by 0.4 eV per atom on average, and a compound carries its elements' errors in proportion.", "A label such as O1 counts that element's sites, in the structure's order.", "The formation energy is relative to bcc Cs, bcc K, fcc Ir and O₂ molecules.", "Our list of phases has no other structure of this formula, so none was compared.", "Its gap is called direct or indirect in the zone of the magnetic cell, which is twice as large as the crystal's primitive cell and folds its bands.", "Its two gaps alone don't show whether spin–orbit coupling has inverted the bands.", "The magnetic orders were compared without spin–orbit coupling, which is strong on Ir, and can change which is lowest.", "r²SCAN can choose the wrong magnetic order, or give one to a crystal that really has none."], "caution": "Some of these results are doubtful; see the notes after them.", "values": {"formation_energy_eV_per_atom": -1.217, "energy_above_hull_meV_per_atom": 82, "cohesive_energy_eV_per_atom": 3.69, "band_gap_eV": 0.15, "gap_is_direct": true, "least_direct_gap_eV": 0.15, "density_g_per_cm3": 4.67, "volume_Å3_per_atom": 20.42, "magnetic_order": "antiferromagnetic", "kind_of_order_is_decided_in_this_method": false, "net_moment_μB_per_formula_unit": 0.0, "formation_energy_with_spin_orbit_eV_per_atom": -1.228, "band_gap_with_spin_orbit_eV": 0.23, "dimensions_of_bonding": 3, "is_polar": false, "nearest_neighbours_Å": {"Ir–O": 1.87, "K–O": 2.67, "Cs–O": 2.87}, "neighbours": {"Cs": "6 O (2 at 2.87, 2 at 2.88 and 2 at 3.32 Å)", "K": "6 O (2 at 2.67, 2 at 2.68 and 2 at 2.73 Å)", "Ir": "6 O (2 at 1.87 and 4 at 1.89 Å) [IrO₆ octahedron]", "O1": "1 Ir at 1.87 Å, 2 K at 2.68 Å and 2 Cs at 2.87 Å", "O2": "1 Ir at 1.89 Å, 2 K at 2.67 and 2.73 Å and 2 Cs at 2.88 and 3.32 Å"}, "shortest_distances_of_other_pairs_Å": {"K–K": 3.3, "Cs–Cs": 3.62, "K–Ir": 3.65, "Cs–K": 3.8, "Cs–Ir": 3.87}, "lowest_mixture_of_other_formulas": [{"formula": "Cs3IrO5", "space_group": "Cmcm", "share_of_atoms": 0.455, "formation_energy_eV_per_atom": -1.322, "structure_is_from": "our own calculations"}, {"formula": "K5IrO6", "space_group": "C2/m", "share_of_atoms": 0.364, "formation_energy_eV_per_atom": -1.35, "structure_is_from": "Alexandria"}, {"formula": "K3IrO5", "space_group": "C2/m", "share_of_atoms": 0.091, "formation_energy_eV_per_atom": -1.322, "structure_is_from": "our own calculations"}, {"formula": "CsO2", "space_group": "C2/c", "share_of_atoms": 0.091, "formation_energy_eV_per_atom": -0.957, "structure_is_from": "our own calculations"}], "energy_above_that_mixture_meV_per_atom": 82}, "structure": {"cell": {"a": 6.585, "b": 10.599, "c": 6.755, "beta": 107.66}, "sites": [["Cs", "4g", 0, 0.1791, 0], ["K", "4h", 0, 0.3441, 0.5], ["Ir", "2c", 0, 0, 0.5], ["O", "4i", 0.1735, 0, 0.3265], ["O", "8j", 0.1736, 0.126, 0.666]], "relaxed_in": "r²SCAN", "before_relaxation": {"source": "a calculated one from the Alexandria database", "space_group": "C2/m", "cell": {"a": 6.687, "b": 10.771, "c": 6.879, "beta": 107.83}, "sites": [["Cs", "4g", 0, 0.1754, 0], ["K", "4h", 0, 0.3428, 0.5], ["Ir", "2c", 0, 0, 0.5], ["O", "4i", 0.1763, 0, 0.3256], ["O", "8j", 0.1721, 0.1253, 0.6654]]}}, "notes_on_the_results": {"notes": ["The magnetic order is undecided, since the lowest states are too close to rank with confidence.", "Without a U, the gap in r²SCAN of a compound with moments on an open d shell can be several times too narrow.", "Spin–orbit coupling takes its largest spin moment from 0.32 to 0.22 μB.", "The two runs' gaps are 0.23 eV with the coupling and 0.17 eV without it. The gap with the coupling is given as it stands, so its difference from the ground state's own gap includes the change of PAW data. The spins' common axis was held where it started, and another may be lower in energy.", "With spin–orbit coupling, Ir's spin density can point many ways within each atom, and r²SCAN has no unique form for that. The run with it takes the locally collinear form, which follows the spin's direction at each point. The gap and Ir's spin can depend strongly on that choice, and on the code. The projected form, which is our DFT code's default and takes only the spin along one axis, tends to give narrower gaps, and the multicollinear form wider ones. None is known to be the most accurate. We haven't tested this form's energies or densities of states against another code."]}, "run_times": {"relaxation_and_ground_state": ["The learned potential PET-MAD, first guess at the structure, which DFT may not use (11 atoms): 12 s on 4 vCPUs (AMD EPYC).", "Our DFT code, r²SCAN single point, 2 runs (11 atoms): 12 s (135 k-points, light settings) and 24 s (45 k-points, spin-polarised) on 4 vCPUs (Intel Xeon).", "Our DFT code, r²SCAN single point, 16 runs (spin-polarised): from 8 s (22 atoms, 75 k-points, light settings) to 68 s (11 atoms, 8×8×8 k-mesh) on 16 vCPUs, summing to 6.0 min.", "Our DFT code, r²SCAN relaxation (11 atoms, 180 k-points, spin-polarised, 6 steps): 53 s on 16 vCPUs (Intel Xeon).", "Our DFT code, r²SCAN single point with band energies, 2 runs (22 atoms, 256 k-points, spin-polarised): 61 s (bands at 39 k-points) and 72 s (bands at 78 k-points) on 16 vCPUs (Intel Xeon).", "Our DFT code, r²SCAN single point with band energies (22 atoms, 32 k-points, bands at 14 k-points, spin-polarised): 29 s on 16 vCPUs (Intel Xeon).", "Our DFT code, r²SCAN+SOC single point with band energies (22 atoms, 32 k-points, bands at 14 k-points, with a search for the band edges over many further k-points): 2.1 min on 16 vCPUs (Intel Xeon).", "Together these used 3.2 vCPU-hours."]}}